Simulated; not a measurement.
{"formula": "ScHfNiIr", "space_group": "F-43m", "property": "orbital make-up of the electronic states", "method": {"name": "r²SCAN, with Löwdin's projections of the states", "program": "our DFT code", "known_error": "In our tests on 61 crystals, our DFT code and VASP agreed within 0.05 eV on a centre and 1 point on a share nine times in ten, but another choice of orbitals often changes a share by 10 to 60% of itself, and typically moves a centre by 0.1 eV, or by 0.3 for an early metal's d and 0.7 for a metal's p."}, "notes": ["Our DFT code projects the states on free atoms' orbitals, made orthogonal by Löwdin's method, and our own script averages over energy, so counts and shares are approximate.", "A shell's centre is the mean energy of the middle 80% of its filled states, over all its element's atoms, and its marks are the means around their 10% and 90% points. Its count includes its share of the bonds, so a formally empty shell has one too.", "Energies are from the Fermi level, and states are counted down to −12 eV, or −17 for Sc 3d and Hf 5d. A shell may have gaps between its marks, so its centre is a mean and needn't be a level. Weight in a distant band can pull a mark far out, and the centre too.", "Densities of states are of both spins, and are converged to about 5%, except beside narrow peaks and in dips. Those at the Fermi level are averaged over about 0.1 eV, so beside a steep edge they take in its tail.", "The rest of the states lies in shells that aren't named, such as most elements' outer s, or in no orbital, as between the atoms. Most metals' empty p shells aren't projected on, so their neighbours' counts and shares take in part of that weight.", "The d shell of Sc is wide enough to take in part of the neighbours' states, so its weight in the filled states and at the Fermi level can be too high.", "These states are calculated without spin–orbit coupling, which would split Hf 5d and Ir 5d."], "caution": "The crystal's structure or ground state is in some doubt; see the notes after the results.", "values": {"filled_shells": {"Sc 3d": {"electrons_per_atom": 1.9, "centre_eV": -2.93, "lower_mark_eV": -4.9, "upper_mark_eV": -0.7}, "Hf 5d": {"electrons_per_atom": 3.1, "centre_eV": -3.15, "lower_mark_eV": -5.0, "upper_mark_eV": -0.8}, "Ni 3d": {"electrons_per_atom": 8.8, "centre_eV": -2.26, "lower_mark_eV": -3.5, "upper_mark_eV": -1.2}, "Ir 5d": {"electrons_per_atom": 8.0, "centre_eV": -3.62, "lower_mark_eV": -4.7, "upper_mark_eV": -2.0}}, "states_at_the_fermi_level_per_eV_per_atom": 0.65, "mean_states_per_eV_per_atom_in_ranges_from_the_fermi_level": {"−1.5 to 0 eV": 0.48, "−0.3 to 0 eV": 0.47, "0 to 0.3 eV": 0.7, "0 to 1.5 eV": 0.85}, "shares_at_the_fermi_level_percent": {"Ni 3d": 25, "Hf 5d": 24, "Sc 3d": 17, "Ir 5d": 14, "the rest": 19}, "states_at_the_fermi_level_per_eV_per_atom_of_its_element": {"Sc 3d": 0.44, "Hf 5d": 0.64, "Ni 3d": 0.67, "Ir 5d": 0.38}}, "structure": {"cell": {"a": 6.412}, "sites": [["Sc", "4a", 0, 0, 0], ["Hf", "4b", 0.5, 0.5, 0.5], ["Ni", "4c", 0.25, 0.25, 0.25], ["Ir", "4d", 0.75, 0.75, 0.75]], "relaxed_in": "r²SCAN", "starting_structure": "a calculated one from the Alexandria database"}, "ground_state": {"method": "r²SCAN", "program": "our DFT code", "energy_above_hull_meV_per_atom": 24, "magnetic_order": "antiferromagnetic", "kind_of_order_is_decided_in_this_method": false}, "notes_on_the_results": {"notes": ["Within 1.5 eV of the Fermi level the density of states, per eV and atom and averaged over about 0.1 eV, is highest (1.24) at the upper end of that range. Within 1.5 eV of the Fermi level it is lowest (0.35) at −1.15 eV.", "The remaining notes are on the crystal's structure and ground state.", "The magnetic order is undecided, since the lowest states are too close to rank with confidence. Only some starts reach its moments, and DFT often gives such a metal moments that the real one lacks, so this one's may not be real."]}, "run_times": {"this_property": ["Our DFT code, r²SCAN single point with density of states (8 atoms, 9×9×9 k-mesh, 17×17×17 k-mesh for the density of states, spin-polarised): 82 s on 16 vCPUs (AMD EPYC)."]}}